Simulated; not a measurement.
{"formula": "RbBeTiS3", "space_group": "Cmcm", "property": "magnetic ground state among collinear orders", "method": {"name": "r²SCAN", "program": "dft", "known_error": "On metals with no moment on V to Ni or in an f shell in our tests, it told rightly whether a magnet has a net moment or is an antiferromagnet in 4 of 7, gave moments to 7 of 18 that have no magnetic order, and made weak magnets' moments several times too large. Its competing phases and elements may have used any of our builds. Put on one zero, their energies agreed within 0.13 meV per atom in nine of ten, but about one magnetic run in fifty ended in another state."}, "notes": ["The moments are spins alone, and a site's is that within a sphere whose radius is about 0.4 of its atom's shortest bond.", "The polarisation is averaged over about 0.1 eV.", "r²SCAN can give a metal moments that are too large, or that the real one lacks, and can choose the wrong order."], "caution": "Some of these results are doubtful; see the notes after them.", "values": {"magnetic_order": "ferromagnetic", "kind_of_order_is_decided_in_this_method": false, "net_moment_μB_per_formula_unit": 1.0, "magnetisation_T": 0.091, "site_moments_μB": {"Ti": 0.8}, "spin_polarisation_at_fermi_level_percent": 100, "whole_band_gap_of_the_insulating_spin_eV": 2.07, "list_of_orders": [{"order": "parallel spins", "energy_meV_per_magnetic_atom": 0}, {"order": "spins opposed in none of the Ti–Ti pairs at 3.58 Å, none at 4.80 Å and all at 7.57 Å", "energy_meV_per_magnetic_atom": 0.3}, {"order": "spins opposed in half of the Ti–Ti pairs at 3.58 Å, all at 4.80 Å and 1/4 at 7.57 Å", "energy_meV_per_magnetic_atom": 17.1}, {"order": "spins opposed in all of the Ti–Ti pairs at 3.58 Å, all at 4.80 Å and half at 7.57 Å", "energy_meV_per_magnetic_atom": 18.6}]}, "structure": {"cell": {"a": 3.596, "b": 14.678, "c": 9.668}, "sites": [["Rb", "4c", 0, 0.2609, 0.25], ["Be", "4c", 0, 0.5356, 0.25], ["Ti", "4a", 0, 0, 0], ["S", "4c", 0, 0.9505, 0.25], ["S", "8f", 0, 0.3901, 0.5653]], "relaxed_in": "r²SCAN", "starting_structure": "a calculated one from the Open Quantum Materials Database"}, "ground_state": {"method": "r²SCAN", "program": "dft", "energy_above_hull_meV_per_atom": 34}, "notes_on_the_results": {"notes": ["By their coarse meshes of k-points, the list's energies can be several meV off.", "The magnetic order is undecided, since the lowest states are too close to rank with confidence. One of them has opposed spins and no net moment, and the values are for another. The pairs that S bridges at over 140° are Ti–S–Ti at 4.83 Å (147°).", "This is the lowest state found from 12 collinear starts. The list's distances and energies, per Ti, are from rougher runs with fewer k-points, on the structure to which parallel spins first relaxed. With the two compared states relaxed and with the full k-points, the best other state (spins opposed in all of the pairs at 3.58 Å, all at 4.80 Å and half at 7.57 Å) lies 1.9 meV per Ti higher. The list leaves out further states, from +20 up.", "Parallel spins gain 7.6 meV per Ti by a distortion that changes the crystal's symmetry, to which an opposed order led, and the comparison allows for that.", "A distortion to a lower symmetry strains the crystal by up to 0.2% and shifts atoms by up to 0.04 Å, which is averaged out in the structure that is given. Before that averaging, Ti has 6 S (2 at 2.47, 2 at 2.52 and 2 at 2.53 Å).", "It is a half-metal, with its gap in the minority spin.", "The ground state's bands, in r²SCAN, touch or overlap only slightly, and that functional can close a real gap."]}}